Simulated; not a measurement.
{"formula": "Sc2HfRh5B2", "space_group": "P4/mbm", "property": "orbital make-up of the electronic states", "method": {"name": "r²SCAN, with Löwdin's projections of the states", "program": "our DFT code", "known_error": "In our tests on 61 crystals, our DFT code and VASP agreed within 0.05 eV on a centre and 1 point on a share nine times in ten, but another choice of orbitals often changes a share by 10 to 60% of itself, and typically moves a centre by 0.1 eV, or by 0.3 for an early metal's d and 0.7 for a metal's p."}, "notes": ["Our DFT code projects the states on free atoms' orbitals, made orthogonal by Löwdin's method, and our own script averages over energy, so counts and shares are approximate.", "A shell's centre is the mean energy of the middle 80% of its filled states, over all its element's atoms, and its marks are the means around their 10% and 90% points. Its count includes its share of the bonds, so a formally empty shell has one too.", "Energies are from the Fermi level, and states are counted down to −12 eV, or −17 for Sc 3d, Hf 5d and B 2p. A shell may have gaps between its marks, so its centre is a mean and needn't be a level. Weight in a distant band can pull a mark far out, and the centre too.", "Densities of states are of both spins, and are converged to about 5%, except beside narrow peaks and in dips. Those at the Fermi level are averaged over about 0.1 eV, so beside a steep edge they take in its tail.", "The rest of the states lies in shells that aren't named, such as most elements' outer s, or in no orbital, as between the atoms. Most metals' empty p shells aren't projected on, so their neighbours' counts and shares take in part of that weight.", "The d shell of Sc is wide enough to take in part of the neighbours' states, so its weight in the filled states and at the Fermi level can be too high.", "These states are calculated without spin–orbit coupling, which would split Hf 5d."], "structure": {"cell": {"a": 9.398, "c": 3.159}, "sites": [["Sc", "4g", 0.1739, 0.6739, 0], ["Hf", "2a", 0, 0, 0], ["Rh", "2c", 0, 0.5, 0.5], ["Rh", "8j", 0.0718, 0.2227, 0.5], ["B", "4g", 0.379, 0.879, 0]], "relaxed_in": "r²SCAN", "starting_structure": "a calculated one from the Alexandria database"}, "values": {"filled_shells": {"Sc 3d": {"electrons_per_atom": 1.7, "centre_eV": -2.81, "lower_mark_eV": -5.7, "upper_mark_eV": -0.7}, "Hf 5d": {"electrons_per_atom": 2.9, "centre_eV": -3.16, "lower_mark_eV": -5.2, "upper_mark_eV": -1.0}, "Rh 4d": {"electrons_per_atom": 8.2, "centre_eV": -3.4, "lower_mark_eV": -5.6, "upper_mark_eV": -1.7}, "B 2p": {"electrons_per_atom": 2.5, "centre_eV": -4.54, "lower_mark_eV": -6.4, "upper_mark_eV": -1.2}}, "states_at_the_fermi_level_per_eV_per_atom": 0.19, "mean_states_per_eV_per_atom_in_ranges_from_the_fermi_level": {"−1.5 to 0 eV": 0.36, "−0.3 to 0 eV": 0.19, "0 to 0.3 eV": 0.23, "0 to 1.5 eV": 0.7}, "shares_at_the_fermi_level_percent": {"Rh 4d": 52, "Sc 3d": 14, "B 2p": 11, "Hf 5d": 9, "the rest": 14}, "states_at_the_fermi_level_per_eV_per_atom_of_its_element": {"Sc 3d": 0.13, "Hf 5d": 0.18, "Rh 4d": 0.2, "B 2p": 0.1}}, "ground_state": {"method": "r²SCAN", "program": "our DFT code", "energy_above_hull_meV_per_atom": 16, "magnetic_order": "none"}, "notes_on_the_results": {"notes": ["Within 1.5 eV of the Fermi level the density of states, per eV and atom and averaged over about 0.1 eV, is highest (1.28) at +1.20 eV. Within 1.5 eV of the Fermi level it is lowest (0.18) at −0.05 eV."]}, "run_times": {"this_property": ["Our DFT code, r²SCAN single point with density of states (20 atoms, 176 k-points, 1,029-point k-mesh for the density of states): 29 s on 16 vCPUs (AMD EPYC)."]}}